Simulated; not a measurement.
{"molecule": "HfBr(NMe2)", "what": "How bromo(dimethylamido)hafnium ionises, takes up an electron and breaks into ions, in the gas", "formula": "C2H6BrHfN", "ligands": {"NMe2": "dimethylamido"}, "about": "Each species is calculated as one molecule in vacuum, in its lowest form found. Molecules are chosen to fill series, and some have never been made.", "series": ["The ions of Hf(NMe2)X, in the gas", "The ions of HfBrX, in the gas", "The ions of HfBr₂₋ₙ(NMe2)ₙ, in the gas", "The ions of HfBr(NMe2)ₙ, in the gas", "Ions by the loss of X from Hf(NMe2)X, in the gas", "Ions by the loss of Br from HfBrX, in the gas", "Ions by the loss of Br from HfBr(NMe2)ₙ, in the gas", "Ions by the loss of NMe2 from Hf(NMe2)X, in the gas", "Ions by the loss of X from HfBrX, in the gas", "Ions by the loss of NMe2 from HfBr(NMe2)ₙ, in the gas"], "method": {"program": "PySCF 2.15.1, with density fitting. Our own code converges most of its orbitals, by direct minimisation, moves the atoms, and does some of its sums in a faster order.", "structures": "Relaxed in ωB97X-D3(BJ) and def2-TZVP (def2-SVP on C and H past 12 atoms), with core potentials beyond Kr, and with diffuse s and p functions for an anion. Differences of its forces gave the harmonic vibrations. Hirshfeld's charges and spins rest on spherical, spin-restricted Hartree–Fock atoms in their ground configurations, with fractional fillings.", "search": "A neutral's shapes, conformers and spins were searched with the learned potential OrbMol-v2, and then with DFT. Each ion was relaxed in its likely spins, first in def2-SVP, from the neutral's structure, from forms that the potential proposed and, with up to 8 atoms, from stretched and bent ones. NMe2⁺ also started with a hydrogen moved on to the radical's N, O or S. An ion is given in the lowest form that any start reached, even if its bonds changed. Other isomers weren't searched for, and may lie lower.", "energies": "Differences of single points on those structures, with all electrons and scalar relativity (X2C), in x2c-TZVPPall with diffuse s, p and d functions (on H, x2c-TZVPall with a diffuse s). Each electronic state is the lowest found in ωB97X-D3(BJ), and the other methods start from it. Open shells are unrestricted, and so is a singlet where that was found to lower it. The main method is ωB97M-V, whose VV10 term is added after convergence, and B2GP-PLYP is a double hybrid. Each species has the spin that is lowest in ωB97M-V, unless all three other functionals put another lower. PBE0, and r²SCAN more so, tend to spread a hole or an extra electron too widely, which makes such ions too stable. An anion counts only if it holds its electron, in ωB97M-V and at its own structure, since the energy of one that doesn't depends on the basis.", "CCSD(T)": "On BHandHLYP's determinant of the same state, in x2c-QZVPPall with diffuse s to f functions (on H, x2c-TZVPPall with diffuse s and p). The empty orbitals are cut to the natural ones with fillings over about 10⁻⁴, and MP2 adds the rest. The valence is correlated, with the outer core of groups 1 to 12 and the filled d shell of groups 13 and 14. It isn't extrapolated to a complete basis.", "shared_terms": "Every method's value includes the same spin–orbit shift, from two-component X2C with Boettger's screening, in a split-valence basis, with 30% exact and 70% non-collinear Slater exchange, whose spin part is scaled where a transition metal's spin would otherwise change. In tests that scaling itself lowered a state by up to 0.14 eV (2% of an ionisation energy), and which states had it isn't recorded. The shift can also miss much of a degenerate level's lowering, which matters most in small radicals of heavy metals. Adiabatic values and thresholds are for 0 K, with the same unscaled zero-point energies. Vertical ones have none. An affinity is positive where the anion lies below the neutral.", "neutrals_whose_search_was_refined_in_PBE0-D3(BJ)_in_dft": ["Hf(NMe2)", "HfBr", "NMe2"]}, "checks_against_measurements": ["On 24 measured vertical ionisation energies of transition metals' compounds (d⁰ and d¹⁰ halides and oxides, metallocenes and two carbonyls), ωB97M-V is off by a mean of 0.22 eV (2.3%), which passes the limit of 5% that was set beforehand, as do its trends. It had no case like this one, so this counts as unchecked.", "On 23 measured adiabatic ionisation energies of transition metals' compounds (small oxides, carbonyls, Cp compounds and three monofluorides), ωB97M-V is off by a mean of 0.22 eV (2.9%), which passes the limit of 5% that was set beforehand, as do its trends. It had no case like this one, so this counts as unchecked.", "On 36 measured adiabatic electron affinities of transition metals' compounds (mostly oxides and carbonyls, with only two halides), ωB97M-V is off by a mean of 0.20 eV (9.8%), which passes the limit of 12% that was set beforehand, as do its trends. It had no case like this one, so this counts as unchecked.", "On 14 measured vertical detachment energies (two thirds of them of metal halides' closed-shell anions), ωB97M-V is off by a mean of 0.13 eV (2.7%), but that is too few to judge. It gave no value for 1 more. Its mean signed error is -2.0%, and its largest is 0.22 eV. Its differences between related molecules are 17% off, and 5 of the 5 that are clearly not zero have the right sign. The other methods' mean errors are PBE0-D3(BJ) 11.1% on 14, r²SCAN-D4 15.0% on 14, B2GP-PLYP-D3(BJ) 5.4% on 14, CCSD(T) 1.2% on 14.", "On 16 measured thresholds of dissociative ionisation (of halomethanes, three hydrides and three carbonyls), ωB97M-V is off by a mean of 0.25 eV (2.1%), which passes the limit of 3% that was set beforehand, as do its trends. It had no case like this one, so this counts as unchecked.", "Vertical affinities and the other thresholds have no check of their own."], "check_of_the_search": "120 of these molecules, of up to 25 atoms, were drawn at random and calculated again from other starts, with twice the search. Of 63 main-group ones, 59 kept their ionisation energies and adiabatic affinity within 0.05 eV (about 0.5% of an ionisation energy), and in 1 a value changed by over 0.2 eV or only one search found the ion. Of 57 with a transition metal, 54 kept their ionisation energies and adiabatic affinity within 0.05 eV (about 0.5% of an ionisation energy), and in none a value changed by over 0.2 eV or only one search found the ion.", "check_in_a_second_code": "Psi4 1.11 repeated ωB97M-V's single points for 56 small molecules drawn at random, from its own first guess and with no search for the electronic state. Of 99 adiabatic ionisation energies and affinities, 88 agree within 0.02 eV (about 0.2% of an ionisation energy, or 1% of an affinity), and 9 differ by over 0.1 eV. In 8 of those Psi4's total energies are the higher, as they would be if it stopped in a higher state. The median difference is 0.3 meV. ", "doubts": ["Some of these results are doubtful; see the notes after them."], "ionisation": {"vertical_ionisation_energy": {"eV": {"ωB97M-V": 6.91, "PBE0-D3(BJ)": 6.69, "r²SCAN-D4": 6.71, "B2GP-PLYP-D3(BJ)": 6.72, "CCSD(T)": 6.93}, "agreement": "They agree on its sign, and span 0.24 eV (3% of ωB97M-V's).", "of_which_eV": {"spin–orbit": 0.06}}, "adiabatic_ionisation_energy": {"eV": {"ωB97M-V": 6.62, "PBE0-D3(BJ)": 6.38, "r²SCAN-D4": 6.32, "B2GP-PLYP-D3(BJ)": 6.44, "CCSD(T)": 6.68}, "agreement": "They agree on its sign, and span 0.36 eV (5% of ωB97M-V's).", "of_which_eV": {"zero-point": 0.02, "spin–orbit": 0.04}}, "the_ion's_relaxation_from_the_neutral's_structure_in_ωB97M-V_eV": -0.29, "the_orbital_that_is_emptied_in_ωB97M-V": {"percent_on": {"Hf 6s": 58, "Hf 5d": 34, "beyond the free atoms' filled and partly filled shells": 5}, "rms_radius_Å": 1.8, "without_that_electron_it_is_a": "doublet"}}, "attachment": {"adiabatic_electron_affinity": {"eV": {"ωB97M-V": 0.65, "PBE0-D3(BJ)": 0.67, "r²SCAN-D4": 0.66, "B2GP-PLYP-D3(BJ)": 0.65, "CCSD(T)": 0.64}, "agreement": "They agree on its sign, and span 0.03 eV (5% of ωB97M-V's).", "of_which_eV": {"zero-point": 0.05, "spin–orbit": 0.04}}, "anion's_vertical_detachment_energy": {"eV": {"ωB97M-V": 0.82, "PBE0-D3(BJ)": 0.88, "r²SCAN-D4": 0.87, "B2GP-PLYP-D3(BJ)": 0.84, "CCSD(T)": 0.89}, "agreement": "They agree on its sign, and span 0.07 eV (9% of ωB97M-V's).", "of_which_eV": {"spin–orbit": 0.05}}, "the_ion's_relaxation_from_the_neutral's_structure_in_ωB97M-V_eV": -0.17, "the_extra_electron's_orbital_in_the_relaxed_anion_in_ωB97M-V": {"percent_on": {"Hf 5d": 92, "beyond the free atoms' filled and partly filled shells": 6}, "rms_radius_Å": 1.6, "without_that_electron_it_is_a": "singlet"}}, "breaking": {"a_threshold_is": "The least energy that an electron has to bring, for two parts at rest in their lowest forms. An ion can appear later than that, since no barrier or rate of breaking is calculated, and attachment happens only at the molecule's resonances, which aren't calculated either. A negative threshold means that the step gives out energy. To break a bond into neutrals or an ion pair, an electron usually has to excite the molecule first, which can take several eV more than the energy given. Only the breaks that are listed were calculated, and another, such as one within a ligand or the loss of H2 or HX, may need less.", "breaks": [{"parts": [{"species": "Hf(NMe2)", "name": "(dimethylamido)hafnium", "spins": {"Hf(NMe2)": "doublet", "Hf(NMe2)⁺": "singlet"}, "in_ωB97M-V_eV": {"adiabatic ionisation energy": 5.9}, "notes": ["The lowest form found of Hf(NMe2)⁻ doesn't hold its electron in ωB97M-V."]}, {"species": "Br", "name": "bromine atom", "spins": {"Br": "doublet", "Br⁺": "triplet", "Br⁻": "singlet"}, "in_ωB97M-V_eV": {"adiabatic ionisation energy": 11.71, "adiabatic electron affinity": 3.23}}], "thresholds": [{"bond dissociation energy at 0 K": "HfBr(NMe2) → Hf(NMe2) + Br", "eV": {"ωB97M-V": 4.46, "PBE0-D3(BJ)": 4.55, "r²SCAN-D4": 4.67, "B2GP-PLYP-D3(BJ)": 4.64, "CCSD(T)": 4.57}, "agreement": "They agree on its sign, and span 0.21 eV (5% of ωB97M-V's).", "of_which_eV": {"zero-point": -0.04, "spin–orbit": -0.25}}, {"dissociative ionisation": "e⁻ + HfBr(NMe2) → Hf(NMe2)⁺ + Br + 2 e⁻", "eV": {"ωB97M-V": 10.35, "PBE0-D3(BJ)": 10.45, "r²SCAN-D4": 10.55, "B2GP-PLYP-D3(BJ)": 10.44, "CCSD(T)": 10.5}, "agreement": "They agree on its sign, and span 0.20 eV (2% of ωB97M-V's).", "of_which_eV": {"zero-point": -0.02, "spin–orbit": -0.15}, "dissociation_energy_of_HfBr(NMe2)⁺_into_these_in_ωB97M-V_eV": 3.73}, {"dissociative ionisation": "e⁻ + HfBr(NMe2) → Hf(NMe2) + Br⁺ + 2 e⁻", "eV": {"ωB97M-V": 16.17, "PBE0-D3(BJ)": 16.3, "r²SCAN-D4": 16.48, "B2GP-PLYP-D3(BJ)": 16.31, "CCSD(T)": 16.25}, "agreement": "They agree on its sign, and span 0.31 eV (2% of ωB97M-V's).", "of_which_eV": {"zero-point": -0.04, "spin–orbit": -0.31}, "dissociation_energy_of_HfBr(NMe2)⁺_into_these_in_ωB97M-V_eV": 9.55}, {"dissociative attachment": "e⁻ + HfBr(NMe2) → Hf(NMe2) + Br⁻", "eV": {"ωB97M-V": 1.23, "PBE0-D3(BJ)": 1.29, "r²SCAN-D4": 1.34, "B2GP-PLYP-D3(BJ)": 1.41, "CCSD(T)": 1.31}, "agreement": "They agree on its sign, and span 0.18 eV (15% of ωB97M-V's).", "of_which_eV": {"zero-point": -0.04, "spin–orbit": -0.1}, "dissociation_energy_of_HfBr(NMe2)⁻_into_these_in_ωB97M-V_eV": 1.87}, {"ion pair": "e⁻ + HfBr(NMe2) → Hf(NMe2)⁺ + Br⁻ + e⁻", "eV": {"ωB97M-V": 7.12, "PBE0-D3(BJ)": 7.19, "r²SCAN-D4": 7.22, "B2GP-PLYP-D3(BJ)": 7.21, "CCSD(T)": 7.24}, "agreement": "They agree on its sign, and span 0.12 eV (2% of ωB97M-V's).", "of_which_eV": {"zero-point": -0.02, "spin–orbit": 0.01}}]}, {"parts": [{"species": "HfBr", "name": "hafnium monobromide", "spins": {"HfBr": "doublet", "HfBr⁺": "singlet", "HfBr⁻": "triplet"}, "in_ωB97M-V_eV": {"adiabatic ionisation energy": 6.93, "adiabatic electron affinity": 0.55}}, {"species": "NMe2", "name": "dimethylaminyl radical", "spins": {"NMe2": "doublet", "NMe2⁺": "singlet", "NMe2⁻": "singlet"}, "in_ωB97M-V_eV": {"adiabatic ionisation energy, to NMe2⁺ (rearranged)": 5.76, "adiabatic electron affinity": 0.47}, "notes": ["NMe2⁺ has 1 stretched or broken C–H bond (1.97 Å) and 1 new N–H contact at a bonding distance (1.02 Å).", "In the search's def2-SVP, the lowest form with the neutral's bonds is a triplet 3.2 eV higher, which may not be a minimum."]}], "thresholds": [{"bond dissociation energy at 0 K": "HfBr(NMe2) → HfBr + NMe2", "eV": {"ωB97M-V": 4.06, "PBE0-D3(BJ)": 4.09, "r²SCAN-D4": 4.1, "B2GP-PLYP-D3(BJ)": 4.27, "CCSD(T)": 4.21}, "agreement": "They agree on its sign, and span 0.21 eV (5% of ωB97M-V's).", "of_which_eV": {"zero-point": -0.12, "spin–orbit": -0.13}}, {"dissociative ionisation": "e⁻ + HfBr(NMe2) → HfBr⁺ + NMe2 + 2 e⁻", "eV": {"ωB97M-V": 10.99, "PBE0-D3(BJ)": 10.93, "r²SCAN-D4": 10.85, "B2GP-PLYP-D3(BJ)": 11.16, "CCSD(T)": 11.22}, "agreement": "They agree on its sign, and span 0.37 eV (3% of ωB97M-V's).", "of_which_eV": {"zero-point": -0.12, "spin–orbit": -0.02}, "dissociation_energy_of_HfBr(NMe2)⁺_into_these_in_ωB97M-V_eV": 4.37}, {"dissociative ionisation": "e⁻ + HfBr(NMe2) → HfBr + NMe2⁺ (rearranged) + 2 e⁻", "eV": {"ωB97M-V": 9.82, "PBE0-D3(BJ)": 9.98, "r²SCAN-D4": 10.09, "B2GP-PLYP-D3(BJ)": 10.0, "CCSD(T)": 9.95}, "agreement": "They agree on its sign, and span 0.27 eV (3% of ωB97M-V's).", "of_which_eV": {"zero-point": 0.03, "spin–orbit": -0.13}, "dissociation_energy_of_HfBr(NMe2)⁺_into_these_in_ωB97M-V_eV": 3.2}, {"dissociative attachment": "e⁻ + HfBr(NMe2) → HfBr⁻ + NMe2", "eV": {"ωB97M-V": 3.51, "PBE0-D3(BJ)": 3.38, "r²SCAN-D4": 3.31, "B2GP-PLYP-D3(BJ)": 3.69, "CCSD(T)": 3.63}, "agreement": "They agree on its sign, and span 0.38 eV (11% of ωB97M-V's).", "of_which_eV": {"zero-point": -0.12, "spin–orbit": -0.07}, "dissociation_energy_of_HfBr(NMe2)⁻_into_these_in_ωB97M-V_eV": 4.16}, {"dissociative attachment": "e⁻ + HfBr(NMe2) → HfBr + NMe2⁻", "eV": {"ωB97M-V": 3.6, "PBE0-D3(BJ)": 3.69, "r²SCAN-D4": 3.69, "B2GP-PLYP-D3(BJ)": 3.81, "CCSD(T)": 3.7}, "agreement": "They agree on its sign, and span 0.21 eV (6% of ωB97M-V's).", "of_which_eV": {"zero-point": -0.19, "spin–orbit": -0.13}, "dissociation_energy_of_HfBr(NMe2)⁻_into_these_in_ωB97M-V_eV": 4.24}, {"ion pair": "e⁻ + HfBr(NMe2) → HfBr⁻ + NMe2⁺ (rearranged) + e⁻", "eV": {"ωB97M-V": 9.27, "PBE0-D3(BJ)": 9.27, "r²SCAN-D4": 9.3, "B2GP-PLYP-D3(BJ)": 9.42, "CCSD(T)": 9.36}, "agreement": "They agree on its sign, and span 0.15 eV (2% of ωB97M-V's).", "of_which_eV": {"zero-point": 0.03, "spin–orbit": -0.07}}]}], "notes": ["In ωB97M-V the lowest dissociative ionisation here is e⁻ + HfBr(NMe2) → HfBr + NMe2⁺ (rearranged) + 2 e⁻, at 9.82 eV. It's the lowest in the other methods too.", "Of the thresholds given, the lowest whose ion keeps its own bonds is e⁻ + HfBr(NMe2) → Hf(NMe2)⁺ + Br + 2 e⁻, at 10.35 eV.", "In ωB97M-V the lowest dissociative attachment here is e⁻ + HfBr(NMe2) → Hf(NMe2) + Br⁻, at 1.23 eV. It's the lowest in the other methods too."]}, "structures": [{"species": "HfBr(NMe2)", "spin": "singlet", "spins_relaxed": ["singlet", "triplet"], "electronic_energies_of_other_low_spins_over_this_one_eV": {"triplet": {"ωB97M-V": 0.66, "PBE0-D3(BJ)": 0.37, "r²SCAN-D4": 0.27, "B2GP-PLYP-D3(BJ)": 0.55}}, "starts_relaxed": {"by the learned potential": 50, "by DFT": 2}, "in_ωB97X-D3(BJ)": {"parts": [{"part": "Hf", "count": 1, "Hirshfeld_charge_e": 0.35}, {"part": "Br", "count": 1, "distances_Å": {"Hf–Br": 2.482}, "Hirshfeld_charge_e": -0.23}, {"part": "NMe2", "count": 1, "distances_Å": {"Hf–N": 1.987}, "Hirshfeld_charge_e": -0.12}], "angles_degrees": {"Br–Hf–N": [136]}, "zero_point_energy_eV": 2.253, "atoms_Å": "Hf 0.000 0.000 0.000; Br 0.554 1.342 2.013; C 1.274 -2.918 -0.214; N 0.465 -1.810 -0.675; C -0.182 -2.065 -1.958; H 2.076 -3.147 -0.928; H 0.668 -3.824 -0.083; H 1.731 -2.671 0.746; H -0.860 -2.925 -1.903; H -0.791 -1.201 -2.275; H 0.554 -2.239 -2.752"}}, {"species": "HfBr(NMe2)⁺", "spin": "doublet", "⟨S²⟩_in_ωB97M-V": 0.75, "starts_relaxed": {"by the learned potential": 20, "by DFT": 2}, "in_ωB97X-D3(BJ)": {"parts": [{"part": "Hf", "count": 1, "Hirshfeld_charge_e": 0.91, "Hirshfeld_spin": 0.96}, {"part": "Br", "count": 1, "distances_Å": {"Hf–Br": 2.404}, "Hirshfeld_charge_e": -0.03, "Hirshfeld_spin": 0.02}, {"part": "NMe2", "count": 1, "distances_Å": {"Hf–N": 1.932}, "Hirshfeld_charge_e": 0.12, "Hirshfeld_spin": 0.02}], "angles_degrees": {"Br–Hf–N": [110]}, "zero_point_energy_eV": 2.275, "atoms_Å": "Hf 0.000 0.000 0.000; Br 1.202 -0.985 -1.834; C 1.038 2.874 -0.769; N 0.277 1.912 0.035; C -0.468 2.539 1.144; H 1.565 2.354 -1.569; H 1.766 3.391 -0.139; H 0.360 3.610 -1.209; H 0.216 3.031 1.839; H -1.033 1.787 1.730; H -1.198 3.256 0.764"}}, {"species": "HfBr(NMe2)⁻", "spin": "doublet", "⟨S²⟩_in_ωB97M-V": 0.76, "spins_relaxed": ["doublet", "quartet"], "starts_relaxed": {"by the learned potential": 40, "by DFT": 5}, "in_ωB97X-D3(BJ)": {"parts": [{"part": "Hf", "count": 1, "Hirshfeld_charge_e": -0.17, "Hirshfeld_spin": 0.97}, {"part": "Br", "count": 1, "distances_Å": {"Hf–Br": 2.599}, "Hirshfeld_charge_e": -0.42, "Hirshfeld_spin": 0.01}, {"part": "NMe2", "count": 1, "distances_Å": {"Hf–N": 2.071}, "Hirshfeld_charge_e": -0.41, "Hirshfeld_spin": 0.02}], "angles_degrees": {"Br–Hf–N": [157]}, "zero_point_energy_eV": 2.205, "atoms_Å": "Hf 0.000 0.000 0.000; Br 0.195 1.804 1.860; C 1.105 -2.961 -0.507; N 0.323 -1.828 -0.917; C -0.342 -2.055 -2.179; H 1.896 -3.206 -1.239; H 0.488 -3.869 -0.384; H 1.591 -2.756 0.451; H -1.034 -2.914 -2.134; H -0.931 -1.175 -2.465; H 0.374 -2.250 -2.997"}}], "notes_on_the_results": {"doubts": ["The spin–orbit shift, which is only rough for a transition metal's ions, is 0.31 eV for e⁻ + HfBr(NMe2) → Hf(NMe2) + Br⁺ + 2 e⁻.", "In the reference determinant of CCSD(T), Hf(NMe2)⁺ is a mixture of spins (⟨S²⟩ is 0.42, against 0.00 for a pure singlet), which makes CCSD(T) less sure.", "In the reference determinant of B2GP-PLYP-D3(BJ), HfBr is a mixture of spins (⟨S²⟩ is 0.94, against 0.75 for a pure doublet), which makes B2GP-PLYP-D3(BJ) less sure.", "In ωB97M-V, HfBr⁺ is a mixture of spins (⟨S²⟩ is 0.40, against 0.00 for a pure singlet), and no energy is corrected for that.", "In the reference determinant of CCSD(T), HfBr(NMe2) at the anion's structure is a mixture of spins (⟨S²⟩ is 0.48, against 0.00 for a pure singlet), which makes CCSD(T) less sure."]}, "run_times": ["search over shapes, conformers and spins, with the learned potential OrbMol-v2 (11 atoms): 39 s on 4 vCPUs (AMD EPYC).", "ωB97X-D3(BJ) relaxations of a neutral species, with its vibrations, and its single points in four functionals and with spin–orbit coupling, and its ions at that structure, its Hartree–Fock orbitals and its dipole in small fields, in PySCF (11 atoms): 2,136 s on 8 vCPUs (AMD EPYC).", "CCSD(T) in a quadruple-zeta basis, in PySCF, 6 runs (11 atoms): 370 to 1,819 s each on 16 vCPUs (AMD EPYC, Intel Xeon).", "search over the ions' shapes, conformers and spins, with the learned potential OrbMol-v2, 3 runs (9 to 11 atoms): 39 to 78 s each on 4 vCPUs (AMD EPYC).", "ωB97X-D3(BJ) relaxations of a cation, with its vibrations, and its single points in four functionals and with spin–orbit coupling, in PySCF (11 atoms): 727 s on 8 vCPUs (Intel Xeon).", "ωB97X-D3(BJ) relaxations of an anion, with its vibrations, and its single points in four functionals and with spin–orbit coupling, in PySCF (11 atoms): 1,905 s on 8 vCPUs (AMD EPYC).", "ωB97X-D3(BJ) relaxations of a neutral species, with its vibrations, and its single points in four functionals and with spin–orbit coupling, and its ions at that structure, its Hartree–Fock orbitals and its dipole in small fields, in PySCF, 4 runs (1 to 10 atoms): 18 to 1,559 s each on 4 vCPUs (AMD EPYC).", "CCSD(T) in a quadruple-zeta basis, in PySCF, 3 runs (10 atoms): 817 to 1,065 s each on 8 vCPUs (AMD EPYC, Intel Xeon).", "ωB97X-D3(BJ) relaxations of a cation, with its vibrations, and its single points in four functionals and with spin–orbit coupling, in PySCF, 4 runs (1 to 10 atoms): 17 to 953 s each on 4 vCPUs (AMD EPYC, Intel Xeon).", "ωB97X-D3(BJ) relaxations of an anion, in PySCF (10 atoms): 1,849 s on 4 vCPUs (AMD EPYC).", "CCSD(T) in a quadruple-zeta basis, in PySCF, 9 runs (1 to 9 atoms): 13 to 250 s each on 4 vCPUs (AMD EPYC, Intel Xeon).", "ωB97X-D3(BJ) relaxations of an anion, with its vibrations, and its single points in four functionals and with spin–orbit coupling, in PySCF, 3 runs (1 to 9 atoms): 22 to 559 s each on 4 vCPUs (AMD EPYC).", "a repeat of a neutral's Hartree–Fock orbitals, in PySCF (11 atoms): 41 s on 16 vCPUs (AMD EPYC).", "a repeat of two charges' ωB97M-V single points, for the orbital between them, in PySCF (11 atoms): 152 s on 8 vCPUs (AMD EPYC)."]}